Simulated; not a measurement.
{"material": "amorphous SiO₂/largely crystalline HfO₂ with an oxide layer of 50% Li and 50% P", "family": "dipole layers between amorphous silica and largely crystalline hafnia", "design": {"dopant": "Li", "codopant": "P", "share": 50}, "added_cations_1e14_per_cm2": {"Li": 3.63, "P": 3.63}, "method": "Learned potentials made this structure. NEP89 quenched the two films, and PET-MAD relaxed them, and then, with every mass set to 25 u, melted the middle of the stack at 5000 K, held it at 3200 K for 4.5 ps, cooled it to 1400 K in 9 ps and then to 100 K, and relaxed it. r²SCAN at 500 eV (PAW, Γ point, dipole correction) then relaxed it for up to 12 steps, towards 0.12 eV/Å. Atoms tagged 0 stayed where the potentials put them, and those tagged 2 moved as one body. The undoped stacks' and crystalline oxides' values were calculated beforehand in the DFT code, with the same PAW files. A threshold shift is the vacuum step of a blank, which is the same stack with a layer of HfO₂, less this stack's. In trials with P alone, no chain of bonds joined the silica to the hafnia in 3 of 16 cells. The shift of such a cell is that of two separate faces with the oxide between them, and not of a bonded gate stack.", "check_against_measurements": "This method missed its check: for six elements, differences between mean shifts were 0.32 V off, where 0.25 was allowed and predicting no change gives 0.44. That supports a large change's direction, and not its size. The other quantities are unchecked. No measured shift was compared for Li. No measured shift was compared for P.", "limits": "There is no silicon channel, gate metal or fixed charge, and the layer was put at the interface by hand. The potentials have no explicit long-range electrostatics. PET-MAD's energies favour large dipoles more than r²SCAN's do, so it probably exaggerates differences between layers. The slab's free faces can set its gap. The melt's height is fixed by an assumed volume for each oxide, which the added thickness mostly repeats.", "note": "This is one small glass. Its step scatters from glass to glass by 0.6 to 1.2 V, depending on the layer, so only the mean of many is a prediction. A state's shares are as the DFT code divides it among the atoms, and another division would give other shares.", "zero_of_the_shifts": "The blank only adds HfO₂ to HfO₂, which should shift nothing, yet its vacuum step lies 0.26 ± 0.05 V from that of the stack with no layer, for an unknown cause. So the zero of these shifts is unsure by about that much, and those from the blank were mostly more negative than the measured ones.", "threshold_shift_of_all_cells_V": {"mean": -0.717, "standard_error": 0.1, "cells": 127, "mean_from_the_stack_with_no_layer": -0.445}, "r2SCAN": {"vacuum_step_hafnia_less_silica_eV": -0.529, "slab_gap_eV": 3.948, "highest_filled_state_shares": {"O": 0.95, "Si": 0.0, "Hf": 0.05, "Li": 0.0, "P": 0.0}, "lowest_empty_state_shares": {"O": 0.35, "Si": 0.0, "Hf": 0.63, "Li": 0.01, "P": 0.0}, "threshold_shift_V": -0.268, "largest_force_left_eV_per_angstrom": 0.105, "dopants": {"Li": {"effective_coordination_number": 3.31, "oxygen_bond_angstrom": 1.962, "share_of_its_oxygens_on_Si": 0.07, "share_of_its_oxygens_on_Hf": 0.71}, "P": {"effective_coordination_number": 3.94, "oxygen_bond_angstrom": 1.537, "share_of_its_oxygens_on_Si": 0.06, "share_of_its_oxygens_on_Hf": 0.75}}, "Si_O_Si_bridges": 47, "oxygens_on_one_Si": 2, "O_O_bonds": 0}, "structure_from_the_learned_potentials": {"cell_angstrom": [10.5, 10.5, 29.0], "elements": "O Si O O Si O O O Si O O O Si Si O O Si O O Si Si Si O O O O O O O Si Si O O Si O Si Si O Si O O O O O O O Si O O Si O Si O Si O Si O O O Si O O O Si O O Si Si O O O O O O Hf O O Hf O Hf O Hf O O Hf O O O O O O Hf O O Hf Hf O O Hf O Hf O O O O O O Hf Hf Hf O Hf O Hf Hf O Hf O O O O Hf O O O Hf Hf O O Hf O O O Hf O O Hf O O O Hf O O O O Li O O Li P P O P Li O O O P O O O O O Li", "tags": "11101001111001111000000001101101110011010000100011111010011010010000101122212222121121212211212111112211211111222112112211221221122212111222122111111111111111111111", "positions_angstrom": [[0.359, 7.974, 12.767], [9.696, 9.004, 12.273], [5.952, 6.148, 9.196], [5.727, 4.44, 7.397], [4.095, 8.171, 11.787], [9.86, 3.636, 5.998], [4.069, 10.345, 7.736], [9.436, 6.112, 10.613], [0.44, 1.273, 12.085], [6.927, 3.82, 9.766], [5.559, 7.918, 12.491], [3.89, 1.062, 5.394], [5.192, 7.603, 6.182], [6.972, 0.17, 9.678], [0.911, 4.59, 9.853], [3.274, 5.673, 9.118], [1.68, 5.907, 9.27], [2.062, 2.992, 5.746], [9.553, 6.292, 6.156], [6.739, 4.906, 8.555], [4.602, 10.347, 6.191], [10.162, 10.208, 6.624], [0.714, 2.523, 7.934], [4.682, 3.587, 5.31], [3.867, 2.398, 7.652], [7.442, 7.525, 10.583], [2.019, 1.0, 12.342], [0.279, 1.008, 5.826], [8.982, 2.479, 8.803], [8.956, 7.519, 10.028], [3.622, 2.554, 6.033], [1.495, 7.081, 10.422], [4.471, 1.838, 12.188], [6.91, 8.492, 11.757], [6.201, 0.14, 6.359], [4.479, 6.776, 9.025], [1.368, 6.919, 12.048], [0.316, 1.452, 10.471], [4.22, 1.172, 8.678], [3.303, 1.092, 10.001], [7.399, 4.626, 5.422], [4.439, 8.884, 5.484], [8.222, 4.952, 7.869], [5.248, 6.187, 5.387], [5.787, 1.108, 9.092], [1.017, 6.368, 7.863], [5.783, 4.693, 5.805], [9.318, 7.638, 8.491], [0.747, 5.412, 12.287], [10.307, 4.833, 11.041], [3.764, 9.733, 11.9], [3.406, 0.764, 11.587], [10.076, 0.011, 12.611], [8.778, 4.847, 6.322], [6.426, 9.788, 10.918], [7.301, 9.563, 6.861], [8.658, 9.953, 6.082], [0.102, 2.476, 13.084], [2.914, 7.301, 12.583], [10.303, 7.266, 7.247], [7.812, 1.301, 10.563], [10.142, 0.188, 8.178], [4.367, 7.405, 7.552], [8.168, 2.853, 10.14], [7.586, 9.566, 8.464], [0.325, 8.695, 6.593], [10.347, 1.604, 8.945], [0.586, 2.57, 6.318], [9.213, 3.635, 11.152], [6.732, 8.081, 6.459], [9.655, 8.839, 10.665], [4.231, 7.823, 10.222], [8.807, 9.482, 21.676], [5.308, 6.759, 21.875], [1.809, 8.233, 23.261], [3.489, 0.219, 20.088], [3.55, 1.838, 23.685], [0.055, 0.397, 22.155], [5.301, 4.23, 21.678], [0.055, 5.646, 22.162], [7.629, 2.937, 16.455], [5.31, 8.232, 23.266], [8.495, 8.06, 18.823], [1.434, 8.345, 15.588], [7.056, 0.395, 22.162], [3.735, 9.842, 15.046], [7.054, 1.835, 23.69], [8.76, 2.754, 19.158], [0.058, 9.528, 23.628], [1.806, 6.759, 21.873], [0.686, 6.711, 17.372], [8.862, 4.648, 19.492], [1.804, 1.509, 21.869], [8.367, 0.073, 17.684], [8.802, 2.982, 23.266], [1.932, 9.538, 19.49], [3.532, 5.345, 20.041], [5.602, 0.888, 17.238], [7.374, 1.845, 18.113], [4.077, 7.059, 16.234], [1.802, 2.981, 23.262], [7.061, 9.529, 23.638], [10.037, 3.457, 16.2], [2.137, 3.973, 14.694], [3.557, 7.089, 23.685], [7.041, 9.579, 15.575], [5.741, 2.734, 18.988], [5.298, 4.531, 19.566], [0.744, 2.528, 14.954], [5.484, 0.214, 15.331], [0.054, 1.834, 23.686], [3.556, 5.646, 22.16], [8.807, 6.759, 21.874], [3.446, 3.598, 15.983], [1.895, 5.788, 18.884], [8.805, 1.512, 21.873], [2.121, 10.324, 16.151], [2.453, 1.842, 16.183], [3.56, 9.531, 23.636], [0.059, 7.086, 23.689], [0.154, 5.442, 19.899], [8.807, 9.804, 19.518], [5.313, 9.48, 21.68], [5.306, 1.508, 21.876], [9.469, 8.225, 16.205], [8.809, 8.233, 23.263], [7.055, 5.644, 22.163], [6.196, 3.444, 12.987], [0.396, 0.587, 15.386], [3.555, 0.395, 22.159], [7.045, 4.277, 23.64], [1.812, 9.48, 21.675], [2.487, 7.684, 19.179], [5.302, 2.983, 23.264], [5.761, 8.742, 18.179], [0.144, 10.46, 19.984], [5.12, 10.406, 18.948], [8.796, 4.232, 21.682], [7.06, 7.085, 23.69], [1.802, 4.23, 21.679], [7.486, 8.341, 17.063], [0.048, 4.277, 23.636], [3.551, 4.28, 23.636], [6.998, 0.336, 19.87], [3.214, 9.936, 17.836], [3.935, 8.042, 17.818], [4.714, 2.237, 14.712], [7.067, 5.375, 20.029], [9.167, 10.294, 15.708], [8.634, 4.13, 16.217], [5.492, 2.195, 13.329], [5.313, 5.635, 17.881], [0.408, 8.043, 16.714], [6.672, 4.739, 14.195], [2.682, 4.499, 17.575], [0.698, 9.272, 17.682], [6.595, 6.801, 16.122], [5.252, 6.122, 16.424], [8.164, 8.706, 12.795], [5.1, 4.878, 15.515], [8.602, 5.003, 17.504], [8.327, 4.847, 14.961], [6.318, 0.91, 13.583], [3.127, 7.814, 14.797]]}, "structure_after_r2SCAN": {"cell_angstrom": [10.5, 10.5, 29.0], "elements": "O Si O O Si O O O Si O O O Si Si O O Si O O Si Si Si O O O O O O O Si Si O O Si O Si Si O Si O O O O O O O Si O O Si O Si O Si O Si O O O Si O O O Si O O Si Si O O O O O O Hf O O Hf O Hf O Hf O O Hf O O O O O O Hf O O Hf Hf O O Hf O Hf O O O O O O Hf Hf Hf O Hf O Hf Hf O Hf O O O O Hf O O O Hf Hf O O Hf O O O Hf O O Hf O O O Hf O O O O Li O O Li P P O P Li O O O P O O O O O Li", "tags": "11101001111001111000000001101101110011010000100011111010011010010000101122212222121121212211212111112211211111222112112211221221122212111222122111111111111111111111", "positions_angstrom": [[0.383, 7.99, 12.756], [9.716, 9.014, 12.263], [5.952, 6.147, 9.193], [5.727, 4.44, 7.397], [4.11, 8.164, 11.775], [9.86, 3.636, 5.998], [4.069, 10.345, 7.736], [9.438, 6.105, 10.607], [0.48, 1.281, 12.078], [6.931, 3.822, 9.764], [5.573, 7.921, 12.481], [3.89, 1.062, 5.394], [5.192, 7.603, 6.182], [6.973, 0.173, 9.672], [0.916, 4.591, 9.857], [3.274, 5.674, 9.118], [1.68, 5.911, 9.272], [2.062, 2.992, 5.746], [9.553, 6.292, 6.156], [6.739, 4.906, 8.555], [4.602, 10.347, 6.191], [10.162, 10.208, 6.624], [0.714, 2.523, 7.934], [4.682, 3.587, 5.31], [3.867, 2.398, 7.652], [7.452, 7.525, 10.579], [2.063, 1.023, 12.345], [0.279, 1.008, 5.826], [8.985, 2.482, 8.812], [8.966, 7.517, 10.03], [3.622, 2.554, 6.033], [1.496, 7.085, 10.42], [4.55, 1.786, 12.2], [6.924, 8.497, 11.748], [6.201, 0.14, 6.359], [4.479, 6.776, 9.025], [1.383, 6.924, 12.047], [0.339, 1.452, 10.465], [4.22, 1.172, 8.678], [3.321, 1.102, 10.009], [7.399, 4.626, 5.422], [4.439, 8.884, 5.484], [8.222, 4.952, 7.869], [5.248, 6.187, 5.387], [5.79, 1.111, 9.083], [1.017, 6.368, 7.863], [5.783, 4.693, 5.805], [9.318, 7.638, 8.491], [0.753, 5.422, 12.29], [10.314, 4.835, 11.049], [3.761, 9.72, 11.884], [3.447, 0.76, 11.591], [10.11, 0.02, 12.593], [8.778, 4.847, 6.322], [6.429, 9.783, 10.902], [7.301, 9.563, 6.861], [8.658, 9.953, 6.082], [0.171, 2.492, 13.077], [2.938, 7.283, 12.559], [10.303, 7.266, 7.247], [7.812, 1.301, 10.557], [10.142, 0.188, 8.178], [4.367, 7.405, 7.552], [8.17, 2.856, 10.152], [7.586, 9.566, 8.464], [0.325, 8.695, 6.593], [10.347, 1.604, 8.945], [0.586, 2.57, 6.318], [9.22, 3.634, 11.159], [6.732, 8.081, 6.459], [9.67, 8.836, 10.658], [4.245, 7.832, 10.21], [9.065, 9.473, 21.602], [5.566, 6.75, 21.802], [2.066, 8.224, 23.188], [3.736, 0.202, 20.02], [3.807, 1.828, 23.611], [0.312, 0.388, 22.081], [5.559, 4.221, 21.605], [0.312, 5.637, 22.088], [7.848, 2.928, 16.423], [5.568, 8.223, 23.192], [8.744, 8.033, 18.764], [1.666, 8.314, 15.518], [7.313, 0.386, 22.089], [3.96, 9.794, 15.001], [7.311, 1.826, 23.616], [9.012, 2.758, 19.076], [0.316, 9.519, 23.555], [2.063, 6.75, 21.8], [0.933, 6.682, 17.309], [9.109, 4.643, 19.424], [2.062, 1.5, 21.796], [8.621, 0.052, 17.628], [9.06, 2.973, 23.192], [2.18, 9.522, 19.43], [3.798, 5.354, 19.958], [5.854, 0.849, 17.199], [7.612, 1.823, 18.079], [4.301, 7.007, 16.192], [2.06, 2.972, 23.189], [7.319, 9.52, 23.565], [10.255, 3.432, 16.131], [2.372, 3.924, 14.607], [3.815, 7.08, 23.611], [7.275, 9.547, 15.543], [5.988, 2.713, 18.953], [5.559, 4.514, 19.499], [0.96, 2.502, 14.904], [5.709, 0.154, 15.306], [0.312, 1.825, 23.612], [3.813, 5.637, 22.086], [9.064, 6.75, 21.801], [3.674, 3.574, 15.909], [2.146, 5.763, 18.826], [9.062, 1.503, 21.799], [2.352, 10.3, 16.103], [2.692, 1.814, 16.126], [3.818, 9.522, 23.563], [0.317, 7.077, 23.616], [0.405, 5.424, 19.832], [9.064, 9.777, 19.45], [5.571, 9.47, 21.606], [5.563, 1.499, 21.802], [9.709, 8.187, 16.148], [9.066, 8.224, 23.189], [7.312, 5.635, 22.09], [6.415, 3.305, 12.869], [0.627, 0.564, 15.325], [3.812, 0.386, 22.086], [7.303, 4.268, 23.566], [2.069, 9.471, 21.602], [2.72, 7.669, 19.121], [5.56, 2.974, 23.191], [5.997, 8.686, 18.118], [0.396, 10.447, 19.911], [5.367, 10.353, 18.906], [9.054, 4.222, 21.608], [7.317, 7.076, 23.617], [2.06, 4.221, 21.606], [7.722, 8.282, 17.013], [0.305, 4.268, 23.562], [3.808, 4.271, 23.563], [7.253, 0.317, 19.804], [3.461, 9.912, 17.774], [4.164, 8.008, 17.768], [4.973, 2.198, 14.687], [7.317, 5.371, 19.95], [9.414, 10.287, 15.764], [8.849, 4.111, 16.158], [5.668, 2.097, 13.268], [5.582, 5.532, 17.761], [0.65, 8.01, 16.646], [6.886, 4.628, 14.094], [2.907, 4.478, 17.496], [0.936, 9.24, 17.613], [6.814, 6.778, 16.026], [5.485, 6.072, 16.328], [8.183, 8.713, 12.774], [5.317, 4.858, 15.384], [8.846, 5.006, 17.43], [8.529, 4.811, 14.894], [6.452, 0.784, 13.486], [3.344, 7.796, 14.787]]}, "run_times": ["melt and quench of 2 cells with the learned potential PET-MAD, 64 runs (164 atoms): 2,331 to 5,961 s each on 4 vCPUs (AMD EPYC, Intel Xeon).", "r²SCAN relaxation, 128 runs (164 atoms): 110 to 1,378 s each on 16 vCPUs (AMD EPYC, Intel Xeon).", "HSE06 single point, 4 runs (164 atoms): 411 to 694 s each on 16 vCPUs (AMD EPYC, Intel Xeon)."]}